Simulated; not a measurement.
{"formula": "Ca3Al2Si3O12", "space_group": "Ia-3d", "property": "sound speeds, the Debye temperature, and rough estimates of the thermal conductivity", "method": {"name": "Christoffel's equation for sound, starting from the crystal as relaxed in LAK", "program": "VASP 6.6.1", "run_in": "LAK", "by_quantity": ["Debye temperature, longitudinal speed of sound, transverse speed of sound: LAK, from the elastic constants"], "in_general": "The elastic constants, from strained cells in the ground state's own method, give the speeds and the Debye temperature. Cahill's model gives the conductivity of a glass, and Slack's formula a rough one for the crystal, with no scattering calculated and the anharmonicity guessed from Poisson's ratio. In our test on 51 measured crystals, with r²SCAN's elastic constants, Slack's was typically off by a factor of 2.6, either way. The ground state's own program gives the stresses. Our own scripts fit the elastic constants to them, and apply the published formulas."}, "structure": {"cell": {"a": 11.881}, "sites": [["Ca", "24c", 0.125, 0, 0.25], ["Al", "16a", 0, 0, 0], ["Si", "24d", 0.375, 0, 0.25], ["O", "96h", 0.0385, 0.0447, 0.6514]], "relaxed_in": "LAK", "starting_structure": "a measured one from the Crystallography Open Database"}, "values": {"longitudinal_sound_speed_of_a_polycrystal_in_km/s": 9.5, "shear_sound_speed_of_a_polycrystal_in_km/s": 5.58, "Debye_mean_of_the_sound_speeds_in_km/s": 6.18, "highest_sound_speed_in_any_direction_in_km/s": 9.63, "lowest_sound_speed_in_any_direction_in_km/s": 5.46, "acoustic_impedance_of_a_polycrystal_in_MRayl": 33.9, "Debye_temperature_from_the_elastic_constants_in_K": 841, "least_lattice_thermal_conductivity_at_300_K_by_Cahill's_model_in_W/(m_K)": 1.6, "lattice_thermal_conductivity_at_300_K_by_Slack's_formula_in_W/(m_K)": 8.2}, "notes_on_the_results": {"notes": ["Sound, from the elastic constants by VASP's LAK: in a polycrystal 9.50 km/s lengthwise and 5.58 in shear, from a bulk modulus of 174 GPa, a shear modulus of 111 GPa and a density of 3.57 g/cm³. Its acoustic impedance is 33.9 MRayl.", "The three waves' speeds in km/s are 9.63, 5.46 and 5.46 along a. Over all directions they range from 5.46 to 9.63.", "Debye temperature: 841 K, from a mean speed of 6.18 km/s, which is over the single crystal's directions and weights the slowest waves most.", "Cahill's model gives 1.60 W/(m K) at 300 K for the conductivity that its lattice would have as a glass, which is roughly the least that it could have.", "Slack's formula gives 8.2 W/(m K) at 300 K, for 80 atoms in the primitive cell and a Grüneisen parameter of 1.44, which is only guessed from Poisson's ratio, 0.24. No scattering of phonons was calculated."]}, "run_times": {"this_calculation": ["The learned potential PET-OMat, finite-difference Hessian to precondition DFT's relaxation, 2 runs (80 atoms): 21 s each on 4 vCPUs (Intel Xeon).", "VASP, LAK relaxation in a fixed cell for the elastic constants, 2 runs (80 atoms, 3×3×3 k-mesh, 3 steps): 29 to 31 min each on 32 vCPUs.", "Together these used 32 vCPU-hours."]}}